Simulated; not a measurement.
{"step": "Ni(tmeda)Cl* → Ni(tmeda)* + Cl*", "abbreviations": {"tmeda": "tetramethylethylenediamine, C6H16N2"}, "face": "NiAl(110)", "about": "Part of a network of reactions for the thermal atomic layer deposition of NiAl on itself. The slab was cut from the crystal at rev-vdW-DF2's lattice (a = 2.881 Å), and is 6.2 Å thick, with its lowest 50% of atoms held and Al and Ni outermost. In rev-vdW-DF2 it had the lowest surface energy of 8 endings of 5 low-index faces that aren't polar, each in its smallest cell, at chemical potentials midway between those of the film's equilibria with its two neighbouring solids. In rev-vdW-DF2's tests of this slab with Cl, CO and an adatom, a finer k-mesh than the energies' moved an energy of adsorption by up to 0.02 eV (1.2%), a wider cell (where the site was the same) by 0.01 eV (1.1%), and more held layers by 0.04 eV (2.9%), where the percentages are of those energies' mean size.", "method": "Plane-wave PAW DFT in our DFT code. rev-vdW-DF2 made the structures and vibrations, from starts that learned potentials proposed, and r²SCAN+rVV10, optB88-vdW and RPBE are single points on those structures. optB88-vdW is close kin to rev-vdW-DF2, so their agreement shows little, and RPBE has no dispersion, so it binds large fragments too weakly. A star marks what is adsorbed. Each fragment is alone in its cell on a clean face, where a film that grows is crowded and rough. Energies are electronic, with no zero-point energy unless they say so. The slab is Al56Ni56, with its lowest 56 atoms held, in a cell of 1.64 nm² by 25 Å, with a dipole correction. Its k-mesh is 2×2 shifted for structures and 3×3 for energies, which are extrapolated from a Gaussian smearing of 0.2 eV. Each energy had a search for lower electronic states. rev-vdW-DF2's also tested for a magnet, and the other methods have spin only where it found one. Wavenumbers are with the slab held still, so by the reduced mass the stretch of a bond to one of its atoms is too low, by up to about half where that atom is much the lighter. Reactants and products are each at their lowest found, and apart, from runs that aren't among those timed here. Atoms count as bonded within 1.22 times the sum of their covalent radii plus 0.1 Å, and hollows of different stacking aren't told apart.", "search": "The learned potential PET-MAD began 18 scans and 40 guesses with the bonds half made, and refined the lowest, which it also tried at 24 other places. Another learned potential climbed from 32 copies of the lowest tops. DFT tried 2 of the lowest paths, and a lower one may exist. Moves between sites and conformers are taken to be faster than the step. One calculator jumped between all these structures, which is the likely cause of any warning on its trajectory's energy.", "known_errors": ["Against 15 barriers of small molecules on Ru, Rh, Ir and NiAl, derived from measurements (three are those of functionals that match molecular beams, one of them RPBE), the mean absolute error was 0.41 eV (46% of the mean size) in rev-vdW-DF2, 0.50 (55%) in r²SCAN+rVV10, 0.35 (39%) in optB88-vdW and 0.16 (18%) in RPBE. On average rev-vdW-DF2 put the 7 from the gas 0.56 eV (77%) too low, the 5 splittings on the surface 0.29 eV (31%) too low and the 3 recombinations 0.28 eV (22%) too high. In rev-vdW-DF2, 29 differences between them of over 0.2 eV (0.87 on average) were 58% off, and 86% had the right sign. So rev-vdW-DF2 missed our pass mark (0.2 eV and 25%, with differences under 50% off and 85% right in sign). RPBE met it. Trends between faces are barely tested. No measured case had a halogen, a precursor or a large ligand, or was on Mo or a silicide.", "In all 26 whole reactions that were checked against tabulated enthalpies (of metal halides, carbonyls and RuO₄), all four methods put the way from the gaseous precursor to the film too far uphill, by a mean 1.6 to 1.9 eV a molecule (47% to 57% of the mean size). Their spread doesn't show this error, and how it's shared among the steps is unknown.", "A random 162 steps were searched again on PET-MAD alone, about three times as hard and from another seed. In rev-vdW-DF2 its top was over 0.1 eV lower (about 14% of a typical barrier) in 24, and that much higher in 11. Only 10 of the lower ones were converged saddles that lead to the products, and those were at most 0.5 eV lower.", "As a test of the program alone, VASP made r²SCAN+rVV10 single points on the same structures for 1099 steps of smaller fragments without spin. Its barriers differed from our DFT code's by a mean 0.004 eV (0.6% of their mean size), and by at most 0.03."], "outcome": "On the lowest proposed path DFT found no saddle, and its start relaxed straight to the products. The top is no stationary point: DFT relaxed it with its reacting coordinates held where PET-MAD's path was highest, and with springs on any other bond within the adsorbate that was about to part.", "top_above_the_reactants_eV": {"rev-vdW-DF2": 0.16, "r²SCAN+rVV10": 0.16, "optB88-vdW": 0.17, "RPBE": 0.13, "range": "0.04 eV, 26% of their mean size (0.01 eV without RPBE)"}, "reaction_energy_eV": {"rev-vdW-DF2": 0.12, "r²SCAN+rVV10": 0.08, "optB88-vdW": 0.15, "RPBE": 0.0, "range": "0.15 eV, of values near zero (0.07 eV without RPBE)", "signs": "too near zero to tell"}, "rates": {"about": "By transition-state theory, at kT/h over the highest in free energy of the top and the two sides, with no tunnelling, diffusion or count of equivalent paths. Where two fragments meet, a constant is per site, and is to be multiplied by both coverages. The adsorbate's atoms vibrate harmonically on a rigid slab, with imaginary modes and those under 50 cm⁻¹ raised to that, which understates the entropy of what is loosely bound.", "°C": [200, 300, 400], "forward": {"rev-vdW-DF2_zero_point_change_to_the_top_eV": -0.02, "rev-vdW-DF2_prefactor_over_the_top_at_300_°C_per_s": "4.2e+12", "log10_rate_constant_per_s": {"rev-vdW-DF2": [11.1, 11.3, 11.6], "r²SCAN+rVV10": [11.0, 11.3, 11.5], "optB88-vdW": [11.0, 11.3, 11.5], "RPBE": [11.4, 11.7, 11.8], "range": [0.4, 0.4, 0.3], "range_without_RPBE": [0.1, 0.0, 0.1]}}, "backward": {"rev-vdW-DF2_zero_point_change_to_the_top_eV": 0.02, "rev-vdW-DF2_prefactor_over_the_top_at_300_°C_per_s": "6.3e+11", "log10_rate_constant_per_s": {"rev-vdW-DF2": [11.1, 11.2, 11.3], "r²SCAN+rVV10": [10.7, 10.9, 11.0], "optB88-vdW": [11.4, 11.5, 11.5], "RPBE": [10.3, 10.6, 10.7], "range": [1.1, 0.9, 0.8], "range_without_RPBE": [0.7, 0.6, 0.5]}}}, "in_rev-vdW-DF2": {"apart": {"Ni(tmeda)Cl*": "Ni to 2 Al and 2 Ni; N to 1 Al; Cl to 1 Ni", "Ni(tmeda)*": "Ni to 2 Al and 2 Ni", "Cl*": "Cl to 1 Al and 2 Ni"}, "along_the_path": {"top": {"eV_against_the_top_on_the_structures_mesh": 0.0, "parting_Ni1–Cl26_Å": 2.46, "bonded": "Ni to 2 Al and 1 Ni; Cl to 1 Al and 1 Ni"}, "after": {"eV_against_the_top_on_the_structures_mesh": -0.14, "parting_Ni1–Cl26_Å": 3.71, "bonded": "Ni to 2 Al and 1 Ni; Cl to 1 Al and 1 Ni"}}, "at_the_top": {"bonds_to_the_slab_Å": {"Ni1–Al(s)": [2.36, 2.4], "Ni1–Ni(s)": [2.57], "Cl26–Ni(s)": [2.33], "Cl26–Al(s)": [2.65]}, "own_bonds_Å": {"Ni1–N6": 2.19, "C2–N6": 1.48, "N6–C7": 1.48, "N6–C11": 1.49, "C11–C14": 1.51, "Ni1–N17": 2.17, "C14–N17": 1.48, "N17–C18": 1.48, "N17–C22": 1.48, "Ni1–Cl26": 2.46}, "bader_charge_e": -0.83, "bader_charges_e": {"Ni1": -0.29, "C2": 0.29, "N6": -0.93, "C7": 0.29, "C11": 0.31, "C14": 0.31, "N17": -0.94, "C18": 0.29, "C22": 0.29, "Cl26": -0.65}, "work_function_eV": {"clean": 4.87, "with_it": 3.7}, "d_band_centre_of_the_bonded_atoms_when_clean_eV": -1.54, "largest_move_of_a_slab_atom_Å": 0.13, "wavenumbers_cm-1": "31 42 59 79 95 97 111 119 134 174 183 198 201 214 230 245 270 287 303 313 365 397 433 444 457 472 583 762 786 922 935 983 992 1002 1027 1054 1079 1082 1106 1142 1164 1192 1219 1221 1263 1272 1335 1370 1388 1389 1410 1415 1418 1421 1424 1428 1437 1438 1440 1445 1448 1458 2873 2876 2877 2885 2891 2904 2963 2972 2980 2991 2995 3005 3017 3033 3037 3049", "structure_Å": "Ni1 0.00 0.00 1.81; C2 -2.79 0.56 3.15; H3 -2.62 1.60 2.86; H4 -3.43 0.52 4.06; H5 -3.33 0.07 2.32; N6 -1.50 -0.12 3.39; C7 -1.79 -1.55 3.69; H8 -0.87 -2.07 3.99; H9 -2.54 -1.62 4.49; H10 -2.17 -2.04 2.78; C11 -0.87 0.51 4.57; H12 -1.09 1.58 4.54; H13 -1.31 0.11 5.51; C14 0.63 0.30 4.57; H15 1.07 0.75 5.48; H16 0.87 -0.78 4.59; N17 1.25 0.87 3.36; C18 2.67 0.48 3.34; H19 2.76 -0.61 3.33; H20 3.15 0.88 2.43; H21 3.19 0.89 4.23; C22 1.16 2.34 3.38; H23 1.60 2.74 4.32; H24 1.72 2.76 2.53; H25 0.13 2.68 3.28; Cl26 1.01 -2.22 2.06; Al(s) -1.38 -0.55 -0.03; Al(s) 1.07 1.17 0.01; Ni(s) 1.08 -1.34 -0.10; Al(s) 1.03 -3.91 0.01"}}, "notes": ["Whatever has over nine atoms other than H is in a wider cell than the rest. Each energy is taken against its own cell's clean slab."], "run_times": ["a search for a fragment's poses with the learned potential PET-MAD (138 atoms): 1,000 s on 16 vCPUs (AMD EPYC).", "a search for a step's saddles with the learned potential PET-MAD (138 atoms): 906 s on 16 vCPUs (AMD EPYC).", "rev-vdW-DF2 search for a saddle and its ends in our DFT code, with the learned potential PET-MAD choosing the steps, 2 runs (138 atoms): 908 to 1,520 s each on 16 vCPUs (AMD EPYC).", "rev-vdW-DF2 relaxation of a slab in our DFT code (112 atoms): 39 s on 16 vCPUs (AMD EPYC).", "rev-vdW-DF2 single point on a slab in our DFT code, with a search for lower electronic states, 3 runs (112 to 138 atoms): 30 to 399 s each on 16 vCPUs (AMD EPYC).", "r²SCAN+rVV10 single point on a slab in our DFT code, with a search for lower electronic states, 2 runs (112 to 138 atoms): 181 to 1,137 s each on 16 vCPUs (AMD EPYC, Intel Xeon).", "optB88-vdW single point on a slab in our DFT code, with a search for lower electronic states, 2 runs (112 to 138 atoms): 49 to 142 s each on 16 vCPUs (AMD EPYC, Intel Xeon).", "RPBE single point on a slab in our DFT code, with a search for lower electronic states, 2 runs (112 to 138 atoms): 39 to 81 s each on 16 vCPUs (AMD EPYC).", "searches for saddles and their ends with a learned potential, and not DFT (138 atoms): 22 s on one shared H100.", "rev-vdW-DF2 force constants of an adsorbate by finite differences in our DFT code, 5 runs (138 atoms): 855 to 1,698 s each on 16 vCPUs (AMD EPYC, Intel Xeon)."]}